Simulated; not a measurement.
{"formula": "Ca2MgAg2", "space_group": "P4/mbm", "property": "relaxed structure and formation energy", "method": {"name": "r²SCAN", "program": "dft", "known_error": "On alloys and other crystals with few anions or none in our tests, it missed measured formation enthalpies by 0.05 eV per atom and volumes by 1.5% on average. Its competing phases and elements may have used any of our builds. Put on one zero, their energies agreed within 0.13 meV per atom in nine of ten, but about one magnetic run in fifty ended in another state."}, "notes": ["A learned potential took the relaxation's first steps, and DFT finished it. No distortion of lower symmetry was looked for, except any that an order of spins or orbitals brings, so the crystal may be unstable against one.", "The hull is built from a list of measured and predicted phases of these elements, in the same method. Most of those were relaxed by a learned potential and then loosely by DFT, which in a few left the potential's cell as it was.", "In our tests the cohesive energies of 22 transition metals missed by 0.4 eV per atom on average, and a compound carries its elements' errors in proportion.", "The states at the Fermi level are averaged over about 0.1 eV.", "The formation energy is relative to fcc Ca, hcp Mg and fcc Ag.", "Our list of phases has no other structure of this formula, so none was compared."], "structure": {"cell": {"a": 7.843, "c": 4.193}, "sites": [["Ca", "4g", 0.1723, 0.6723, 0], ["Mg", "2b", 0, 0, 0.5], ["Ag", "4h", 0.3724, 0.8724, 0.5]], "relaxed_in": "r²SCAN", "before_relaxation": {"source": "a calculated one from the Open Quantum Materials Database", "space_group": "P4/mbm", "cell": {"a": 7.793, "c": 4.257}, "sites": [["Ca", "4g", 0.1707, 0.6707, 0], ["Mg", "2b", 0, 0, 0.5], ["Ag", "4h", 0.3699, 0.8699, 0.5]]}}, "values": {"formation_energy_eV_per_atom": -0.263, "energy_above_hull_meV_per_atom": 20, "cohesive_energy_eV_per_atom": 2.59, "band_gap_eV": 0.0, "states_at_fermi_level_per_eV_per_atom": 0.52, "unenhanced_sommerfeld_coefficient_mJ_per_K2_per_mol_of_atoms": 1.24, "density_g_per_cm3": 4.12, "volume_Å3_per_atom": 25.79, "magnetic_order": "none", "dimensions_of_bonding": 3, "is_polar": false, "nearest_neighbours_Å": {"Ag–Ag": 2.83, "Ca–Ag": 3.05, "Mg–Ag": 3.09}, "neighbours": {"Ca": "6 Ag (2 at 3.05 and 4 at 3.17 Å) and 4 Mg at 3.58 Å", "Mg": "4 Ag at 3.09 Å and 8 Ca at 3.58 Å [distorted cuboctahedron]", "Ag": "1 Ag at 2.83 Å, 6 Ca (2 at 3.05 and 4 at 3.17 Å) and 2 Mg at 3.09 Å"}, "shortest_distances_of_other_pairs_Å": {"Ca–Ca": 3.82}, "lowest_mixture_of_other_formulas": [{"formula": "CaMgAg", "space_group": "Pnma", "share_of_atoms": 0.6, "formation_energy_eV_per_atom": -0.267, "structure_is_from": "OQMD"}, {"formula": "CaAg", "space_group": "Cmcm", "share_of_atoms": 0.4, "formation_energy_eV_per_atom": -0.306, "structure_is_from": "the Materials Project"}], "energy_above_that_mixture_meV_per_atom": 20}, "notes_on_the_results": {"notes": ["The relaxed crystal is itself among the listed phases, one from OQMD.", "No lower state came from starting with parallel spins."]}, "run_times": {"relaxation_and_ground_state": ["The learned potential PET-MAD, first guess at the structure, which DFT may not use (10 atoms): 15 s on 4 vCPUs (AMD EPYC).", "r²SCAN single point, 5 runs (10 atoms): from 11 s (160 k-points, light settings) to 20 s (350 k-points) on 4 vCPUs (AMD EPYC), summing to 85 s.", "r²SCAN relaxation (10 atoms, 160 k-points, 5 steps): 8 s on 16 vCPUs (AMD EPYC).", "r²SCAN single point with band energies (10 atoms, 180 k-points, bands at 108 k-points): 13 s on 16 vCPUs (AMD EPYC).", "Together these used 12 vCPU-minutes."]}}